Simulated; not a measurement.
{"formula": "HgMnF2", "space_group": "R-3m", "property": "relaxed structure and formation energy", "method": {"name": "r²SCAN+U+rVV10 (U = 1.7 eV on Mn)", "program": "our DFT code", "known_error": "On oxides and halides with a U in our tests, it missed measured formation enthalpies by 0.03 eV per atom and volumes by 2% on average; but in 131 F-rich crystals, r²SCAN+rVV10, mostly without a U, made every volume smaller than the measured one, by 6% on average. Its competing phases and elements may have used any of our builds. Put on one zero, their energies agreed within 0.13 meV per atom in nine of ten, but about one magnetic run in fifty ended in another state."}, "notes": ["A learned potential took the relaxation's first steps, and DFT finished it. No distortion of lower symmetry was looked for, except any that an order of spins or orbitals brings, so the crystal may be unstable against one.", "The values with spin–orbit coupling rest on a further run, with no atom moved and the spins started along c. All the others leave it out. In our tests on six compounds, our DFT code and VASP differed by 0.01 eV per atom on average in the coupling's effect on the formation energy.", "The hull is built from a list of measured and predicted phases of these elements, in the same method. Most of those were relaxed by a learned potential and then loosely by DFT, which in a few left the potential's cell as it was.", "The energies of the metals with a U, and of O₂, F₂ and Cl₂, each have a shift that is fitted to measured formation enthalpies.", "In our tests on fluorides of Cr and Co, the method favoured the metal's higher valence by about 0.2 eV per metal atom, which bears on the energy above the hull.", "The formation energy is relative to solid Hg, Mn's fitted energy and F₂'s fitted energy.", "Our list of phases has no other structure of this formula, so none was compared.", "r²SCAN+U+rVV10 can choose the wrong magnetic order, or give one to a crystal that really has none."], "caution": "Some of these results are doubtful; see the notes after them.", "structure": {"cell": {"a": 3.309, "c": 24.287}, "sites": [["Hg", "3a", 0, 0, 0], ["Mn", "3b", 0, 0, 0.5], ["F", "6c", 0, 0, 0.1279]], "relaxed_in": "r²SCAN+U+rVV10 (U = 1.7 eV on Mn)", "before_relaxation": {"source": "a calculated one from the Alexandria database", "space_group": "R-3m", "cell": {"a": 3.379, "c": 26.377}, "sites": [["Hg", "3a", 0, 0, 0], ["Mn", "3b", 0, 0, 0.5], ["F", "6c", 0, 0, 0.1306]]}}, "values": {"formation_energy_eV_per_atom": -2.052, "energy_above_hull_meV_per_atom": 156, "band_gap_eV": 0.0, "states_at_fermi_level_per_eV_per_atom": 0.013, "unenhanced_sommerfeld_coefficient_mJ_per_K2_per_mol_of_atoms": 0.03, "density_g_per_cm3": 6.35, "volume_Å3_per_atom": 19.19, "magnetic_order": "ferromagnetic", "kind_of_order_is_decided_in_this_method": false, "net_moment_μB_per_formula_unit": 5.0, "formation_energy_with_spin_orbit_eV_per_atom": -2.037, "band_gap_with_spin_orbit_eV": 0.0, "states_at_fermi_level_with_spin_orbit_per_eV_per_atom": 0.014, "dimensions_of_bonding": 3, "is_polar": false, "nearest_neighbours_Å": {"Mn–F": 2.13, "Hg–F": 3.11}, "neighbours": {"Hg": "2 F at 3.11 Å and 6 Hg at 3.31 Å", "Mn": "6 F at 2.13 Å [MnF₆ octahedron, angles 78 to 102°]", "F": "3 Mn at 2.13 Å and 1 Hg at 3.11 Å"}, "shortest_distances_of_other_pairs_Å": {"Mn–Mn": 3.31}, "lowest_mixture_of_other_formulas": [{"formula": "MnF2", "space_group": "Pbcn", "share_of_atoms": 0.75, "formation_energy_eV_per_atom": -2.944, "structure_is_from": "the Materials Project"}, {"formula": "Hg", "share_of_atoms": 0.25}], "energy_above_that_mixture_meV_per_atom": 156}, "notes_on_the_results": {"notes": ["The states at the Fermi level are averaged over about 0.1 eV. The mesh of k-points doesn't resolve so few, so they and the Sommerfeld coefficient are only rough.", "Through its 6 F, Mn shares edges with 6 Mn. That count leaves out Hg.", "The crystal's strongest bonds, judged by their lengths, formed layers before its relaxation, and now form a three-dimensional network. A bond that joins them, Hg–F, has shortened from 3.44 to 3.11 Å.", "The MnF₂ in the mixture lies 3 meV per atom below its usual form, which is in space group P4_2/mnm (COD 9007535).", "The magnetic order is undecided, since the lowest states are too close to rank with confidence.", "The gap depends on the order: in r²SCAN+U+rVV10 and on the same k-points, another state, with opposed spins and no net moment, has a gap of 0.26 eV.", "Occupations of the d shells' natural orbitals, out of 1 for each spin, with U = 1.7 eV on Mn: Mn, majority 1.00 × 5 and minority 0.07 × 2, 0.02 × 3.", "The electrons with a U may settle in several states, and this is the lowest that a search found in this cell.", "Any gap is under 0.05 eV, as the valence and conduction bands touch or nearly do. They are at most 0.03 eV apart.", "With spin–orbit coupling any gap is at most 0.01 eV.", "The crystal comes out as a metal with its U, which suits insulators: a U favours moments, and an order of charges or orbitals that would open a gap can be missed."]}, "run_times": {"relaxation_and_ground_state": ["The learned potential PET-OMat, first guess at the structure, which DFT may not use (4 atoms): 8 s on 4 vCPUs (Intel Xeon).", "Our DFT code, r²SCAN+U+rVV10 single point, 13 runs (spin-polarised): from 6 s (4 atoms, 100 k-points, light settings) to 23 s (4 atoms, 1,600 k-points, light settings) on 4 vCPUs (Intel Xeon), summing to 2.3 min.", "Our DFT code, r²SCAN+U+rVV10 single point, 6 runs (spin-polarised, light settings): from 7 s (8 atoms, 196 k-points) to 26 s (16 atoms, 400 k-points) on 16 vCPUs (Intel Xeon), summing to 77 s.", "Our DFT code, r²SCAN+U+rVV10 relaxation, 3 runs (spin-polarised): from 9 s (4 atoms, 338 k-points, 7 steps) to 28 s (4 atoms, 3,200 k-points, 4 steps) on 16 vCPUs (Intel Xeon), summing to 63 s.", "Our DFT code, r²SCAN+U+rVV10 relaxation (4 atoms, 338 k-points, spin-polarised, 2 steps): 13 s on 4 vCPUs (Intel Xeon).", "Our DFT code, r²SCAN+U+rVV10 search for the lowest filling of the orbitals (4 atoms, 49 k-points, spin-polarised, light settings): 8 s on 4 vCPUs (Intel Xeon).", "Our DFT code, r²SCAN+U+rVV10 single point with band energies, 7 runs (4 atoms, 3,200 k-points, spin-polarised): from 9 s (bands at 46 k-points) to 26 s (bands at 538 k-points) on 16 vCPUs (Intel Xeon), summing to 1.9 min.", "Our DFT code, r²SCAN+U+rVV10 single point with density of states (4 atoms, 2,700 k-points, spin-polarised): 31 s on 16 vCPUs (Intel Xeon).", "Our DFT code, r²SCAN+U+rVV10+SOC single point with density of states (4 atoms, 2,700 k-points): 2.3 min on 16 vCPUs (Intel Xeon).", "Our DFT code, r²SCAN+U+rVV10+SOC single point with band energies (4 atoms, 2,700 k-points, bands at 11 k-points): 21 s on 16 vCPUs (Intel Xeon).", "Together these used 2.1 vCPU-hours."]}}